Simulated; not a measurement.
{"formula": "CsNpBr4", "space_group": "Cmcm", "property": "relaxed structure and formation energy", "method": {"name": "r²SCAN+rVV10", "program": "dft", "known_error": "On compounds of Pa to Cm in our tests, with or without rVV10, it missed over 50 measured formation enthalpies by 0.07 to 0.08 eV per atom and 147 volumes by 2.2% on average."}, "notes": ["The values with spin–orbit coupling rest on a further run, with no atom moved and the spins started along c. All the others leave it out. With Pa to Cm we haven't tested the coupling's effect on the formation energy against measurement, and it can differ much between functionals and between programs.", "The hull is built from a list of measured and predicted phases of these elements, in the same method. Most of those were relaxed by a learned potential and then loosely by DFT, which in a few left the potential's cell as it was.", "In our tests the cohesive energies of Th to Cm missed by up to 1 eV per atom.", "A label such as Br1 counts that element's sites, in the structure's order.", "The formation energy is relative to bcc Cs, α-Np and solid Br₂.", "Our list of phases has no other structure of this formula, so none was compared.", "A partly filled 5f shell has several states in r²SCAN, and a calculation can end in one that is up to 0.1 eV per atom above the lowest, with another gap and another ranking of the magnetic orders.", "The moments on neptunium are the spins alone, without the orbital moment, which opposes the spin and is usually as large or larger. The real moments on neptunium, and their order, may be quite different, or they may vanish.", "Neptunium has no stable isotope, so this crystal is radioactive.", "Its gap is called direct or indirect in the zone of the magnetic cell, which is twice as large as the crystal's primitive cell and folds its bands. r²SCAN puts the filled 5f levels of neptunium too high and the empty ones too low, so the real gap may be much wider than r²SCAN's, as it was by 1.5 to 2 eV in our tests of three dioxides.", "With spin–orbit coupling a gap in r²SCAN+rVV10 is usually too narrow, so it needn't be nearer the real one than the gap without.", "r²SCAN+rVV10 can choose the wrong magnetic order, or give one to a crystal that really has none."], "caution": "Some of these results are doubtful; see the notes after them.", "values": {"formation_energy_eV_per_atom": -1.931, "energy_above_hull_meV_per_atom": 83, "cohesive_energy_eV_per_atom": 3.87, "band_gap_eV": 1.92, "gap_is_direct": false, "least_direct_gap_eV": 1.93, "density_g_per_cm3": 4.77, "volume_Å3_per_atom": 39.98, "magnetic_order": "antiferromagnetic", "kind_of_order_is_decided_in_this_method": false, "net_moment_μB_per_formula_unit": 0.0, "formation_energy_with_spin_orbit_eV_per_atom": -1.889, "band_gap_with_spin_orbit_eV": 1.73, "dimensions_of_bonding": 3, "is_polar": false, "nearest_neighbours_Å": {"Np–Br": 2.78, "Cs–Br": 3.67}, "neighbours": {"Cs": "8 Br (4 at 3.67, 2 at 3.89 and 2 at 4.12 Å) [4 more Br at 4.61 Å]", "Np": "6 Br (2 at 2.78, 2 at 2.93 and 2 at 2.94 Å) [NpBr₆ octahedron, angles 86 to 96°]", "Br1": "2 Np at 2.93 Å (180° apart)", "Br2": "2 Np at 2.94 Å (171° apart) and 2 Cs at 4.12 Å", "Br3": "1 Np at 2.78 Å and 3 Cs (2 at 3.67 and 1 at 3.89 Å)"}, "lowest_mixture_of_other_formulas": [{"formula": "CsNp2Br7", "space_group": "Pnma", "share_of_atoms": 0.556, "formation_energy_eV_per_atom": -1.99, "structure_is_by_analogy": true}, {"formula": "Cs2NpBr5", "space_group": "Pnma", "share_of_atoms": 0.444, "formation_energy_eV_per_atom": -2.046, "structure_is_by_analogy": true}], "energy_above_that_mixture_meV_per_atom": 83}, "structure": {"cell": {"a": 5.867, "b": 20.478, "c": 7.986}, "sites": [["Cs", "4c", 0, 0.3565, 0.25], ["Np", "4c", 0, 0.105, 0.25], ["Br", "4a", 0, 0, 0], ["Br", "4c", 0, 0.5939, 0.25], ["Br", "8f", 0, 0.1954, -0.0089]], "relaxed_in": "r²SCAN+rVV10", "before_relaxation": {"source": "a calculated one from the Alexandria database", "space_group": "Cmcm", "cell": {"a": 5.842, "b": 22.266, "c": 8.41}, "sites": [["Cs", "4c", 0, 0.3258, 0.25], ["Np", "4c", 0, 0.0909, 0.25], ["Br", "4a", 0, 0, 0], ["Br", "4c", 0, 0.5872, 0.25], ["Br", "8f", 0, 0.1808, 0.0132]]}}, "notes_on_the_results": {"notes": ["DFT reaches this structure both by itself and after a learned potential has taken the relaxation's first steps. No distortion of lower symmetry was looked for, except any that an order of spins or orbitals brings, so the crystal may be unstable against one.", "The crystal's relaxation moved far from the starting structure.", "Through its 6 Br, Np shares corners with 4 Np (Np–Br–Np 171 to 180°). That count leaves out Cs.", "The magnetic order is undecided, since the lowest states are too close to rank with confidence.", "The gap depends on the order: in r²SCAN+rVV10 and on the same k-points, another state, with a net moment of 4.0 μB per formula unit, has a gap that is 0.25 eV narrower.", "In its magnetic order, a distortion strains the crystal by up to 1.4% and shifts atoms by up to 0.06 Å, which is averaged out in the structure that is given. Before that averaging, Np has 6 Br at 2.77 to 2.96 Å.", "A run with spin–orbit coupling can settle in several states, so it was started both afresh and from the saved density of a run without the coupling. The start from the density gives the values with the coupling, since it ended 202 meV per Np atom below the fresh start, which had a gap of 1.37 eV. These starts can't rule out a still lower state. Each run that read the density was on the DFT code, and its time includes a repeat of the run that saved it."]}, "run_times": {"relaxation_and_ground_state": ["The learned potential PET-OMat, first guess at the structure, which DFT may not use (12 atoms): 9 s on 4 vCPUs (Intel Xeon).", "r²SCAN+rVV10 single point, 9 runs (12 atoms, spin-polarised): from 20 s (20 k-points, light settings) to 48 s (20 k-points) on 4 vCPUs (AMD EPYC), summing to 4.7 min.", "r²SCAN+rVV10 single point, 13 runs (spin-polarised, light settings): from 27 s (24 atoms, 12 k-points) to 14 min (24 atoms, 16 k-points) on 16 vCPUs (Intel Xeon), summing to 47 min.", "r²SCAN+rVV10 relaxation, 7 runs (spin-polarised): from 44 s (12 atoms, 20 k-points, 2 steps) to 32 min (24 atoms, 12 k-points, 14 steps) on 16 vCPUs (Intel Xeon), summing to 44 min.", "r²SCAN+rVV10 relaxation, 2 runs (24 atoms, spin-polarised): 7.0 min (48 k-points, 2 steps) and 11 min (12 k-points, 11 steps) on 32 vCPUs (AMD EPYC).", "r²SCAN+rVV10 relaxation, with its SCF unconverged, 3 runs (24 atoms, spin-polarised): from 3.1 min (12 k-points) to 22 min (48 k-points) on 16 vCPUs (Intel Xeon), summing to 31 min.", "r²SCAN+rVV10 single point with band energies, 3 runs (24 atoms, spin-polarised): from 1.8 min (8 k-points, bands at 13 k-points) to 7.5 min (48 k-points, bands at 27 k-points) on 16 vCPUs (Intel Xeon), summing to 12 min.", "r²SCAN+rVV10+SOC single point with band energies, 4 runs (24 atoms, 8 k-points): from 20 min (bands at 13 k-points) to 70 min (with a search for the band edges over many further k-points) on 16 vCPUs, summing to 2.8 h.", "Together these used 90 vCPU-hours."]}}